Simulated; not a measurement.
{"series": "Selective deposition: a molecule's loss from a layer of nPrCOOH [butanoic acid] on amorphous Si₃N₄ with 4.3 NH₂ and 4.3 NH per nm², by each co-reactant", "what_changes": "the co-reactant", "about": "These values are gathered from the members' own records, and the series may have further members that aren't given here. A pair of members is compared in the methods that have both. The methods disagree on it if two put it in opposite orders, each by more than any stated margin, and it's otherwise too close to tell if one is within that margin. Signs are counted likewise. A percentage is null where the mean size is within the margin. Agreement between methods doesn't show that they're right.", "quantities": [{"quantity": "the energy of the fastest reaction's top, from the reactants, in eV", "methods_and_checks": ["Each member is the first loss from one small, full layer, of a molecule from its better-held half (or of the nearest pairs, for a disulfide). A molecule's going back as it came is left out of the losses by heat. Which sorts were searched depends on what lies near those molecules, such as a proton of the face's, so a difference between members may be their packings' doing. A lower path, or another reaction altogether, may exist. Plane-wave PAW DFT on slabs in the DFT code. Learned potentials proposed the structures, r²SCAN+rVV10 converged them, and any other method is a single point on those. Energies have no zero-point terms. The fastest of the searched reactions is taken for each member, by transition-state theory at 250 °C and 10 Pa, so its sort can change along the series. No rate can exceed the gas's collisions with a site. A star marks what is bound to the surface, and an amorphous face is one small patch, whose sites may not be typical. A product can fall back until its by-product leaves, or until a further step uses it up, which is assumed to take a second. An H atom that splits off an arriving molecule on a metal is assumed not to return. This method's transition states missed our check against measurements: r²SCAN+rVV10 put 18 of 19, mostly of small molecules on silicon and metals, lower against the gas than experiments do, and was off by 0.38 eV on average (76% of their mean size, or 3.7 decades in a rate at 250 °C), and rev-vdW-DF2 by 0.30 eV (59%). A second check judged r²SCAN+rVV10's mean errors by pass marks that we fixed beforehand. Its measurements are mostly of small molecules, and its desorptions mostly of weakly bound ones, near 200 K. The 55 free-energy barriers to desorption from metals were 22% off, mostly too high, which passes, but is no better than guessing one value for all (rev-vdW-DF2 was 30% off, mostly too low, and misses). Without Au and Ag r²SCAN+rVV10's error is 32%, which would miss. The 31 on bare oxides and graphite were 18% off, which passes (rev-vdW-DF2 was 29% off, and misses). The 20 prefactors of desorption were 1.5 decades off, mostly too high, which only just passes, but is no better than guessing one value for all. The 16 free-energy barriers to a first reaction on metals were 26% off, mostly too low, which misses (rev-vdW-DF2 was 26% off, mostly too low, and misses). The 14 free-energy barriers to a layer's decomposition on metals were 51% off, mostly too high, which misses, and is no better than guessing one value for all (rev-vdW-DF2 was 50% off, and misses). The worst was four times too high, in a perfect layer that left its fragments no free site, and 3 more layers gave no value. The 10 chances that a precursor reacts at a collision were 4.2 decades off, too high in 8, which misses, and is no better than guessing one value for all (rev-vdW-DF2 was 4.0 decades off, too high in 8, and misses). About half of those references are our estimates from the dose that saturates a face, whereas the calculation is for its best site. The 12 chances that H₂ or CH₄ reacts at a collision with a metal were 1.6 decades off, too high in 12, which passes (rev-vdW-DF2 was 1.0 decades off, too high in 10, and passes). The 43 full layers' densities were 27% off, which misses. On metals the outcome was right for 42 of 43 molecules that react on heating, and 18 of 27 that leave whole, which misses. Another 5 of its slowest cases hadn't ended. No rate was checked for a precursor of Mo, Ru or Hf, on a native oxide, or for any precursor on a layer. These are calculated steps on ideal slabs, and no forecast of whether or where a film grows, even where the methods agree. A rule that we built on such steps called 22 of 50 published cases of selective deposition rightly (44%), where always saying “no selectivity” gets 25."], "members": [{"member": "H₂ [hydrogen]", "note": "C₄H₇O₂* + H₂ → nPrCOOH + H*. The layer is crowded, in that its weakest molecule gains 0.3 eV less than a lone one in r²SCAN+rVV10. Any one molecule's loss can relieve that, so a fast loss may only thin the layer.", "r²SCAN+rVV10": 1.78, "rev-vdW-DF2": 1.72, "optB88-vdW": 1.83, "HSE06-D3(BJ)": 1.74, "ωB97M-V": 2.04}, {"member": "H₂O [water]", "note": "C₄H₇O₂* + H₂O → nPrCOOH + OH*. Another proposed path, which might be lower, came to nothing in DFT. A stretch of its way has no located saddle, and a higher one may lie there. Its top has no imaginary vibration among the atoms that were moved, so it's very flat, or needs more of the face to move. Where a top has no imaginary vibration, its softest one is taken as the reaction's. The layer is crowded, in that its weakest molecule gains 0.3 eV less than a lone one in r²SCAN+rVV10. Any one molecule's loss can relieve that, so a fast loss may only thin the layer.", "r²SCAN+rVV10": 0.24, "rev-vdW-DF2": 0.26, "optB88-vdW": 0.27, "HSE06-D3(BJ)": 0.3, "ωB97M-V": 0.37}], "agreement": {"margin": 0.03, "all methods": {"on_each_member's_sign": {"agree": 2, "disagree": 0}, "on_each_pair's_order": {"agree": 1, "disagree": 0}}, "rev-vdW-DF2 against r²SCAN+rVV10": {"on_each_member's_sign": {"agree": 2, "disagree": 0}, "on_each_pair's_order": {"agree": 1, "disagree": 0}, "mean_difference": -0.02, "mean_absolute_difference_as_percent_of_the_mean_size": 4.0, "mean_absolute_difference_in_changes_between_members_as_percent_of_their_mean_size": 5.2}, "optB88-vdW against r²SCAN+rVV10": {"on_each_member's_sign": {"agree": 2, "disagree": 0}, "on_each_pair's_order": {"agree": 1, "disagree": 0}, "mean_difference": 0.04, "mean_absolute_difference_as_percent_of_the_mean_size": 4.0, "mean_absolute_difference_in_changes_between_members_as_percent_of_their_mean_size": 1.3}, "HSE06-D3(BJ) against r²SCAN+rVV10": {"on_each_member's_sign": {"agree": 2, "disagree": 0}, "on_each_pair's_order": {"agree": 1, "disagree": 0}, "mean_difference": 0.01, "mean_absolute_difference_as_percent_of_the_mean_size": 5.0, "mean_absolute_difference_in_changes_between_members_as_percent_of_their_mean_size": 6.5}, "ωB97M-V against r²SCAN+rVV10": {"on_each_member's_sign": {"agree": 2, "disagree": 0}, "on_each_pair's_order": {"agree": 1, "disagree": 0}, "mean_difference": 0.195, "mean_absolute_difference_as_percent_of_the_mean_size": 19.3, "mean_absolute_difference_in_changes_between_members_as_percent_of_their_mean_size": 8.4}}}, {"quantity": "the fastest reaction's barrier from the bound molecule, in eV", "methods_and_checks": ["Each member is the first loss from one small, full layer, of a molecule from its better-held half (or of the nearest pairs, for a disulfide). A molecule's going back as it came is left out of the losses by heat. Which sorts were searched depends on what lies near those molecules, such as a proton of the face's, so a difference between members may be their packings' doing. A lower path, or another reaction altogether, may exist. Plane-wave PAW DFT on slabs in the DFT code. Learned potentials proposed the structures, r²SCAN+rVV10 converged them, and any other method is a single point on those. Energies have no zero-point terms. The fastest of the searched reactions is taken for each member, by transition-state theory at 250 °C and 10 Pa, so its sort can change along the series. No rate can exceed the gas's collisions with a site. A star marks what is bound to the surface, and an amorphous face is one small patch, whose sites may not be typical. A product can fall back until its by-product leaves, or until a further step uses it up, which is assumed to take a second. An H atom that splits off an arriving molecule on a metal is assumed not to return. This method's transition states missed our check against measurements: r²SCAN+rVV10 put 18 of 19, mostly of small molecules on silicon and metals, lower against the gas than experiments do, and was off by 0.38 eV on average (76% of their mean size, or 3.7 decades in a rate at 250 °C), and rev-vdW-DF2 by 0.30 eV (59%). A second check judged r²SCAN+rVV10's mean errors by pass marks that we fixed beforehand. Its measurements are mostly of small molecules, and its desorptions mostly of weakly bound ones, near 200 K. The 55 free-energy barriers to desorption from metals were 22% off, mostly too high, which passes, but is no better than guessing one value for all (rev-vdW-DF2 was 30% off, mostly too low, and misses). Without Au and Ag r²SCAN+rVV10's error is 32%, which would miss. The 31 on bare oxides and graphite were 18% off, which passes (rev-vdW-DF2 was 29% off, and misses). The 20 prefactors of desorption were 1.5 decades off, mostly too high, which only just passes, but is no better than guessing one value for all. The 16 free-energy barriers to a first reaction on metals were 26% off, mostly too low, which misses (rev-vdW-DF2 was 26% off, mostly too low, and misses). The 14 free-energy barriers to a layer's decomposition on metals were 51% off, mostly too high, which misses, and is no better than guessing one value for all (rev-vdW-DF2 was 50% off, and misses). The worst was four times too high, in a perfect layer that left its fragments no free site, and 3 more layers gave no value. The 10 chances that a precursor reacts at a collision were 4.2 decades off, too high in 8, which misses, and is no better than guessing one value for all (rev-vdW-DF2 was 4.0 decades off, too high in 8, and misses). About half of those references are our estimates from the dose that saturates a face, whereas the calculation is for its best site. The 12 chances that H₂ or CH₄ reacts at a collision with a metal were 1.6 decades off, too high in 12, which passes (rev-vdW-DF2 was 1.0 decades off, too high in 10, and passes). The 43 full layers' densities were 27% off, which misses. On metals the outcome was right for 42 of 43 molecules that react on heating, and 18 of 27 that leave whole, which misses. Another 5 of its slowest cases hadn't ended. No rate was checked for a precursor of Mo, Ru or Hf, on a native oxide, or for any precursor on a layer. These are calculated steps on ideal slabs, and no forecast of whether or where a film grows, even where the methods agree. A rule that we built on such steps called 22 of 50 published cases of selective deposition rightly (44%), where always saying “no selectivity” gets 25."], "members": [{"member": "H₂ [hydrogen]", "note": "C₄H₇O₂* + H₂ → nPrCOOH + H*. The layer is crowded, in that its weakest molecule gains 0.3 eV less than a lone one in r²SCAN+rVV10. Any one molecule's loss can relieve that, so a fast loss may only thin the layer.", "r²SCAN+rVV10": 1.87, "rev-vdW-DF2": 1.83, "optB88-vdW": 1.95, "HSE06-D3(BJ)": 1.85, "ωB97M-V": 2.14}, {"member": "H₂O [water]", "note": "C₄H₇O₂* + H₂O → nPrCOOH + OH*. Another proposed path, which might be lower, came to nothing in DFT. A stretch of its way has no located saddle, and a higher one may lie there. Its top has no imaginary vibration among the atoms that were moved, so it's very flat, or needs more of the face to move. Where a top has no imaginary vibration, its softest one is taken as the reaction's. The layer is crowded, in that its weakest molecule gains 0.3 eV less than a lone one in r²SCAN+rVV10. Any one molecule's loss can relieve that, so a fast loss may only thin the layer.", "r²SCAN+rVV10": 0.93, "rev-vdW-DF2": 0.86, "optB88-vdW": 0.9, "HSE06-D3(BJ)": 0.95, "ωB97M-V": 1.0}], "agreement": {"margin": 0.03, "all methods": {"on_each_member's_sign": {"agree": 2, "disagree": 0}, "on_each_pair's_order": {"agree": 1, "disagree": 0}}, "rev-vdW-DF2 against r²SCAN+rVV10": {"on_each_member's_sign": {"agree": 2, "disagree": 0}, "on_each_pair's_order": {"agree": 1, "disagree": 0}, "mean_difference": -0.055, "mean_absolute_difference_as_percent_of_the_mean_size": 3.9, "mean_absolute_difference_in_changes_between_members_as_percent_of_their_mean_size": 3.2}, "optB88-vdW against r²SCAN+rVV10": {"on_each_member's_sign": {"agree": 2, "disagree": 0}, "on_each_pair's_order": {"agree": 1, "disagree": 0}, "mean_difference": 0.025, "mean_absolute_difference_as_percent_of_the_mean_size": 3.9, "mean_absolute_difference_in_changes_between_members_as_percent_of_their_mean_size": 11.7}, "HSE06-D3(BJ) against r²SCAN+rVV10": {"on_each_member's_sign": {"agree": 2, "disagree": 0}, "on_each_pair's_order": {"agree": 1, "disagree": 0}, "mean_difference": 0.0, "mean_absolute_difference_as_percent_of_the_mean_size": 1.4, "mean_absolute_difference_in_changes_between_members_as_percent_of_their_mean_size": 4.3}, "ωB97M-V against r²SCAN+rVV10": {"on_each_member's_sign": {"agree": 2, "disagree": 0}, "on_each_pair's_order": {"agree": 1, "disagree": 0}, "mean_difference": 0.17, "mean_absolute_difference_as_percent_of_the_mean_size": 12.1, "mean_absolute_difference_in_changes_between_members_as_percent_of_their_mean_size": 21.3}}}, {"quantity": "the fastest reaction's effective free-energy barrier G at 250 °C and 10 Pa, in eV, such that its rate for a site is (kT/h) exp(−G/kT)", "methods_and_checks": ["Each member is the first loss from one small, full layer, of a molecule from its better-held half (or of the nearest pairs, for a disulfide). A molecule's going back as it came is left out of the losses by heat. Which sorts were searched depends on what lies near those molecules, such as a proton of the face's, so a difference between members may be their packings' doing. A lower path, or another reaction altogether, may exist. Plane-wave PAW DFT on slabs in the DFT code. Learned potentials proposed the structures, r²SCAN+rVV10 converged them, and any other method is a single point on those. Energies have no zero-point terms. The fastest of the searched reactions is taken for each member, by transition-state theory at 250 °C and 10 Pa, so its sort can change along the series. No rate can exceed the gas's collisions with a site. A star marks what is bound to the surface, and an amorphous face is one small patch, whose sites may not be typical. A product can fall back until its by-product leaves, or until a further step uses it up, which is assumed to take a second. An H atom that splits off an arriving molecule on a metal is assumed not to return. This method's transition states missed our check against measurements: r²SCAN+rVV10 put 18 of 19, mostly of small molecules on silicon and metals, lower against the gas than experiments do, and was off by 0.38 eV on average (76% of their mean size, or 3.7 decades in a rate at 250 °C), and rev-vdW-DF2 by 0.30 eV (59%). A second check judged r²SCAN+rVV10's mean errors by pass marks that we fixed beforehand. Its measurements are mostly of small molecules, and its desorptions mostly of weakly bound ones, near 200 K. The 55 free-energy barriers to desorption from metals were 22% off, mostly too high, which passes, but is no better than guessing one value for all (rev-vdW-DF2 was 30% off, mostly too low, and misses). Without Au and Ag r²SCAN+rVV10's error is 32%, which would miss. The 31 on bare oxides and graphite were 18% off, which passes (rev-vdW-DF2 was 29% off, and misses). The 20 prefactors of desorption were 1.5 decades off, mostly too high, which only just passes, but is no better than guessing one value for all. The 16 free-energy barriers to a first reaction on metals were 26% off, mostly too low, which misses (rev-vdW-DF2 was 26% off, mostly too low, and misses). The 14 free-energy barriers to a layer's decomposition on metals were 51% off, mostly too high, which misses, and is no better than guessing one value for all (rev-vdW-DF2 was 50% off, and misses). The worst was four times too high, in a perfect layer that left its fragments no free site, and 3 more layers gave no value. The 10 chances that a precursor reacts at a collision were 4.2 decades off, too high in 8, which misses, and is no better than guessing one value for all (rev-vdW-DF2 was 4.0 decades off, too high in 8, and misses). About half of those references are our estimates from the dose that saturates a face, whereas the calculation is for its best site. The 12 chances that H₂ or CH₄ reacts at a collision with a metal were 1.6 decades off, too high in 12, which passes (rev-vdW-DF2 was 1.0 decades off, too high in 10, and passes). The 43 full layers' densities were 27% off, which misses. On metals the outcome was right for 42 of 43 molecules that react on heating, and 18 of 27 that leave whole, which misses. Another 5 of its slowest cases hadn't ended. No rate was checked for a precursor of Mo, Ru or Hf, on a native oxide, or for any precursor on a layer. These are calculated steps on ideal slabs, and no forecast of whether or where a film grows, even where the methods agree. A rule that we built on such steps called 22 of 50 published cases of selective deposition rightly (44%), where always saying “no selectivity” gets 25."], "members": [{"member": "H₂ [hydrogen]", "note": "C₄H₇O₂* + H₂ → nPrCOOH + H*. In r²SCAN+rVV10 that rate is 10^-15.5 s⁻¹. The layer is crowded, in that its weakest molecule gains 0.3 eV less than a lone one in r²SCAN+rVV10. Any one molecule's loss can relieve that, so a fast loss may only thin the layer.", "r²SCAN+rVV10": 2.96, "rev-vdW-DF2": 2.9, "optB88-vdW": 3.01, "HSE06-D3(BJ)": 2.92, "ωB97M-V": 3.22}, {"member": "H₂O [water]", "note": "C₄H₇O₂* + H₂O → nPrCOOH + OH*. Another proposed path, which might be lower, came to nothing in DFT. A stretch of its way has no located saddle, and a higher one may lie there. Its top has no imaginary vibration among the atoms that were moved, so it's very flat, or needs more of the face to move. Where a top has no imaginary vibration, its softest one is taken as the reaction's. In r²SCAN+rVV10 that rate is 10^-2.7 s⁻¹. The layer is crowded, in that its weakest molecule gains 0.3 eV less than a lone one in r²SCAN+rVV10. Any one molecule's loss can relieve that, so a fast loss may only thin the layer.", "r²SCAN+rVV10": 1.64, "rev-vdW-DF2": 1.66, "optB88-vdW": 1.67, "HSE06-D3(BJ)": 1.7, "ωB97M-V": 1.77}], "agreement": {"margin": 0.05, "all methods": {"on_each_member's_sign": {"agree": 2, "disagree": 0}, "on_each_pair's_order": {"agree": 1, "disagree": 0}}, "rev-vdW-DF2 against r²SCAN+rVV10": {"on_each_member's_sign": {"agree": 2, "disagree": 0}, "on_each_pair's_order": {"agree": 1, "disagree": 0}, "mean_difference": -0.02, "mean_absolute_difference_as_percent_of_the_mean_size": 1.7, "mean_absolute_difference_in_changes_between_members_as_percent_of_their_mean_size": 6.1}, "optB88-vdW against r²SCAN+rVV10": {"on_each_member's_sign": {"agree": 2, "disagree": 0}, "on_each_pair's_order": {"agree": 1, "disagree": 0}, "mean_difference": 0.04, "mean_absolute_difference_as_percent_of_the_mean_size": 1.7, "mean_absolute_difference_in_changes_between_members_as_percent_of_their_mean_size": 1.5}, "HSE06-D3(BJ) against r²SCAN+rVV10": {"on_each_member's_sign": {"agree": 2, "disagree": 0}, "on_each_pair's_order": {"agree": 1, "disagree": 0}, "mean_difference": 0.01, "mean_absolute_difference_as_percent_of_the_mean_size": 2.2, "mean_absolute_difference_in_changes_between_members_as_percent_of_their_mean_size": 7.6}, "ωB97M-V against r²SCAN+rVV10": {"on_each_member's_sign": {"agree": 2, "disagree": 0}, "on_each_pair's_order": {"agree": 1, "disagree": 0}, "mean_difference": 0.195, "mean_absolute_difference_as_percent_of_the_mean_size": 8.5, "mean_absolute_difference_in_changes_between_members_as_percent_of_their_mean_size": 9.8}}}]}